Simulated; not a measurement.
{"formula": "Nb2VTe4", "space_group": "C2/m", "property": "altermagnetism and spin splitting", "method": {"name": "r²SCAN", "program": "dft", "known_error": "Its classing of a given order agreed with a second analysis for all 137 antiferromagnets in our tests, so it is as sure as the calculated order and structure."}, "notes": ["The values leave out spin–orbit coupling.", "The remaining notes are on the crystal's structure and ground state.", "A non-collinear magnetic order, of which none was calculated, may be lower.", "r²SCAN can give a metal moments that are too large, or that the real one lacks, and can choose the wrong order."], "caution": "The crystal's structure or ground state is in some doubt; see the notes after the results.", "values": {"is_altermagnet": false, "largest_spin_moment_within_a_sphere_μB": 2.31}, "structure": {"cell": {"a": 14.824, "b": 3.77, "c": 6.81, "beta": 116.12}, "sites": [["Nb", "4i", 0.255, 0, 0.3259], ["V", "2a", 0, 0, 0], ["Te", "4i", 0.1007, 0, 0.4477], ["Te", "4i", 0.3608, 0, 0.0222]], "relaxed_in": "r²SCAN", "starting_structure": "a calculated one from the Alexandria database"}, "ground_state": {"method": "r²SCAN", "program": "dft", "energy_above_hull_meV_per_atom": 9, "magnetic_order": "antiferromagnetic"}, "notes_on_the_results": {"notes": ["In the calculated order, spins are opposed in all of the V–V pairs at 3.77 Å. The real crystal's pattern can be another.", "It isn't an altermagnet, since a translation takes one spin's atoms to the other's, which makes the two spins' bands the same at every k-point. None of the orders that were searched is one.", "The remaining notes are on the crystal's structure and ground state.", "In its magnetic order, a distortion shifts atoms by up to 0.02 Å, which is averaged out in the structure that is given."]}}